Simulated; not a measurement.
{"formula": "Ti4Zn5Ga", "space_group": "C2/m", "property": "Bader charges", "method": {"name": "r²SCAN, with Bader's analysis of the density", "program": "our DFT code", "known_error": "In our tests on over 100 crystals, our DFT code's and VASP's mean charges of an element differed by 0.01 e in the median, and by about 0.3 e at most, in perchlorates, where our DFT code's match a calculation with all the electrons."}, "notes": ["Sites are numbered by element in the order of the structure's list, and are given only where an element's atoms differ by 0.05 e or more.", "A Bader charge is not an oxidation state: in a salt it's usually smaller, and in an alloy it also counts how the atoms share the space.", "Our own script averages the atoms' charges, and gives any maximum of the density on a bond between two like atoms of a non-metal or metalloid to those atoms.", "Electrons between the atoms, as in an electride, count as an atom's unless the density has a maximum there.", "The remaining notes are on the crystal's structure and ground state.", "r²SCAN can give a metal moments that are too large, or that the real one lacks, and can choose the wrong order."], "values": {"mean_charges_e": {"Ti": 1.03, "Zn": -0.65, "Ga": -0.89}, "charges_of_unlike_sites_e": {"Ti1": 0.98, "Ti2": 1.09, "Zn1": -0.26, "Zn2": -0.83, "Zn3": -0.66}, "mean_basin_volumes_Å3": {"Ti": 12.0, "Zn": 17.0, "Ga": 19.1}}, "structure": {"cell": {"a": 14.275, "b": 3.899, "c": 5.599, "beta": 102.92}, "sites": [["Ti", "4i", 0.203, 0, 0.6083], ["Ti", "4i", 0.4004, 0, 0.2083], ["Zn", "2a", 0, 0, 0], ["Zn", "4i", 0.1982, 0, 0.0988], ["Zn", "4i", 0.3999, 0, 0.7073], ["Ga", "2c", 0, 0, 0.5]], "relaxed_in": "r²SCAN", "starting_structure": "a calculated one from the Alexandria database"}, "ground_state": {"method": "r²SCAN", "program": "our DFT code", "energy_above_hull_meV_per_atom": 74, "magnetic_order": "antiferromagnetic"}, "run_times": {"this_property": ["Our DFT code, r²SCAN single point with Bader charges (20 atoms, 324 k-points, spin-polarised): 1.8 min on 16 vCPUs (Intel Xeon)."]}}